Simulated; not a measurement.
{"formula": "Mn3Al4Cr2O12", "space_group": "C2/m", "property": "electric field gradients and quadrupole couplings", "method": {"name": "r²SCAN+U (U = 1.7 eV on Mn and 1 eV on Cr)", "program": "dft", "known_error": "In our tests on 74 crystals, none a known magnet or with a U, 83 quadrupole couplings lay typically 10% from the measured ones, but small ones can be far off, and in four salts with nearly degenerate d orbitals Fe's Mössbauer splittings were mostly 1.6 to 3 times too large."}, "notes": ["The gradients are for atoms at rest. Vzz is the tensor's principal value of largest size. A coupling is the size of eQVzz/h, for the isotope's tabulated quadrupole moment Q (Stone, IAEA, INDC(NDS)-0833, 2021). A site's number counts its element's sites in the structure's order.", "The gradients are those of the magnetic state, whose order, uneven filling of the orbitals or slight distortion can give a site a gradient or an asymmetry that the structure's symmetry forbids. Where it makes a site's atoms differ, the largest is given. An NQR line leaves out the hyperfine field of that order, which would split it.", "The remaining notes are on the crystal's structure and ground state.", "In our tests on oxides, the gap in r²SCAN with a U missed measured ones by 0.5 eV on average, and was about as often too wide as too narrow.", "r²SCAN+U can choose the wrong magnetic order, or give one to a crystal that really has none."], "caution": "Some of these results are doubtful; see the notes after them.", "values": {"sites": {"Mn1": {"Vzz_1e21_V_per_m2": 1.58, "asymmetry": 0.4, "isotope": "55Mn", "quadrupole_coupling_size_MHz": 12.6, "highest_NQR_line_MHz": 3.67}, "Mn2": {"Vzz_1e21_V_per_m2": -1.55, "asymmetry": 0.09, "isotope": "55Mn", "quadrupole_coupling_size_MHz": 12.4, "highest_NQR_line_MHz": 3.7}, "Mn3": {"Vzz_1e21_V_per_m2": -1.04, "asymmetry": 0.04, "isotope": "55Mn", "quadrupole_coupling_size_MHz": 8.3, "highest_NQR_line_MHz": 2.49}, "Al1": {"Vzz_1e21_V_per_m2": -1.01, "asymmetry": 0.5, "Vzz_axis": "at 45° to its shortest bond (to O)", "isotope": "27Al", "quadrupole_coupling_size_MHz": 3.59, "highest_NQR_line_MHz": 1.03}, "Al2": {"Vzz_1e21_V_per_m2": -1.03, "asymmetry": 0.46, "Vzz_axis": "at 48° to its shortest bond (to O)", "isotope": "27Al", "quadrupole_coupling_size_MHz": 3.64, "highest_NQR_line_MHz": 1.05}, "Al3": {"Vzz_1e21_V_per_m2": -0.96, "asymmetry": 0.31, "Vzz_axis": "at 50° to its shortest bond (to O)", "isotope": "27Al", "quadrupole_coupling_size_MHz": 3.4, "highest_NQR_line_MHz": 1.0}, "Cr1": {"Vzz_1e21_V_per_m2": -2.44, "asymmetry": 0.13, "isotope": "53Cr", "quadrupole_coupling_size_MHz": 8.87, "highest_NQR_line_MHz": 4.45}, "Cr2": {"Vzz_1e21_V_per_m2": -1.96, "asymmetry": 0.54, "isotope": "53Cr", "quadrupole_coupling_size_MHz": 7.1, "highest_NQR_line_MHz": 3.72}, "Cr3": {"Vzz_1e21_V_per_m2": -2.18, "asymmetry": 0.35, "isotope": "53Cr", "quadrupole_coupling_size_MHz": 7.9, "highest_NQR_line_MHz": 4.03}, "O1": {"Vzz_1e21_V_per_m2": 1.12, "asymmetry": 0.31, "isotope": "17O", "quadrupole_coupling_size_MHz": 0.691, "highest_NQR_line_MHz": 0.203}, "O2": {"Vzz_1e21_V_per_m2": -0.34, "asymmetry": 0.32, "isotope": "17O", "quadrupole_coupling_size_MHz": 0.21, "highest_NQR_line_MHz": 0.062}, "O3": {"Vzz_1e21_V_per_m2": -0.43, "asymmetry": 0.43, "isotope": "17O", "quadrupole_coupling_size_MHz": 0.268, "highest_NQR_line_MHz": 0.078}, "O4": {"Vzz_1e21_V_per_m2": 1.07, "asymmetry": 0.36, "isotope": "17O", "quadrupole_coupling_size_MHz": 0.664, "highest_NQR_line_MHz": 0.194}, "O5": {"Vzz_1e21_V_per_m2": 1.43, "asymmetry": 0.56, "isotope": "17O", "quadrupole_coupling_size_MHz": 0.887, "highest_NQR_line_MHz": 0.252}, "O6": {"Vzz_1e21_V_per_m2": 1.31, "asymmetry": 0.22, "isotope": "17O", "quadrupole_coupling_size_MHz": 0.811, "highest_NQR_line_MHz": 0.241}, "O7": {"Vzz_1e21_V_per_m2": -1.09, "asymmetry": 0.85, "isotope": "17O", "quadrupole_coupling_size_MHz": 0.677, "highest_NQR_line_MHz": 0.183}, "O8": {"Vzz_1e21_V_per_m2": 1.19, "asymmetry": 0.64, "isotope": "17O", "quadrupole_coupling_size_MHz": 0.737, "highest_NQR_line_MHz": 0.207}, "O9": {"Vzz_1e21_V_per_m2": 1.11, "asymmetry": 0.57, "isotope": "17O", "quadrupole_coupling_size_MHz": 0.69, "highest_NQR_line_MHz": 0.196}}}, "structure": {"cell": {"a": 19.451, "b": 5.79, "c": 8.305, "beta": 114.32}, "sites": [["Mn", "4i", 0.0836, 0, 0.7129], ["Mn", "4i", 0.2474, 0, 0.6215], ["Mn", "4i", 0.4173, 0, 0.0465], ["Al", "4e", 0.25, 0.25, 0], ["Al", "4i", 0.1666, 0, 0.1642], ["Al", "8j", 0.0849, 0.2495, 0.3316], ["Cr", "2a", 0, 0, 0], ["Cr", "2d", 0, 0.5, 0.5], ["Cr", "4i", 0.3321, 0, 0.3337], ["O", "4i", 0.0135, 0, 0.2525], ["O", "4i", 0.1567, 0, 0.3859], ["O", "4i", 0.1776, 0, 0.9428], ["O", "4i", 0.3208, 0, 0.0826], ["O", "4i", 0.3444, 0, 0.5859], ["O", "4i", 0.4866, 0, 0.728], ["O", "8j", 0.0841, 0.272, 0.5607], ["O", "8j", 0.0864, 0.2208, 0.1029], ["O", "8j", 0.2464, 0.2219, 0.2263]], "relaxed_in": "r²SCAN+U (U = 1.7 eV on Mn and 1 eV on Cr)", "starting_structure": "a guess, made by putting other elements into another crystal's structure, and relaxing or resizing it with learned potentials"}, "ground_state": {"method": "r²SCAN+U", "program": "dft", "energy_above_hull_meV_per_atom": 0, "magnetic_order": "antiferromagnetic"}, "notes_on_the_results": {"notes": ["By Löwdin's projections, Al1's p orbital along the axis of Vzz holds 0.44 electrons, and the two across it 0.44 each on average; Al2's p orbital along the axis of Vzz holds 0.44 electrons, and the two across it 0.44 each on average; Al3's p orbital along the axis of Vzz holds 0.44 electrons, and the two across it 0.44 each on average. These counts move charge from anions to cations, so they compare only between sites with like neighbours, and to about 0.03 electron. In our tests an imbalance of under 0.2 electron followed the gradient poorly.", "Where the asymmetry is near 1, Vzz's sign and axis say little.", "The remaining notes are on the crystal's structure and ground state.", "In rougher runs, whose k-points may differ, another magnetic order lies only 2.2 meV per Mn or Cr atom above the one that is given, and has a gap in r²SCAN+U that is about 0.5 eV narrower."]}, "run_times": {"this_property": ["r²SCAN+U single point with electric field gradients (84 atoms, 64 k-points, spin-polarised): 8.8 min on 16 vCPUs (AMD EPYC).", "r²SCAN+U single point (84 atoms, 64 k-points, spin-polarised): 9.0 min on 16 vCPUs (AMD EPYC).", "Together these used 4.7 vCPU-hours."]}}